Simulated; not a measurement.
{"formula": "RaGaH5", "space_group": "P2_1", "property": "refractive index and optical absorption", "method": {"name": "r²SCAN by independent particles, moved to HSE06's gap, without excitons, local fields, phonons or spin–orbit coupling", "program": "dft", "known_error": "In our tests on 54 crystals with direct gaps over 1.2 eV, it missed the refractive index measured below the gap by 3% on average, while Abbe numbers were about a quarter too high, and absorption near the edge was often only half the measured."}, "notes": ["Coordinates of k are in the reciprocal axes of the conventional cell.", "The remaining notes are on the crystal's structure and ground state.", "Nearly all the compounds of Ra from which the hull is built are copies of like elements' compounds, so a missing competing phase is likelier than usual.", "The gap in r²SCAN is typically 20 to 30% too narrow, by our tests."], "values": {"refractive_index_at_long_wavelengths": 1.88, "electronic_permittivity": 3.52, "refractive_index_at_589_nm": 1.93, "birefringence_at_long_wavelengths": 0.009, "birefringence_at_589_nm": 0.01, "abbe_number": 25, "onset_of_direct_absorption_at_1_per_μm_eV": 4.82, "onset_above_band_gap_eV": 0.42, "onset_of_direct_absorption_at_10_per_μm_eV": 4.97, "direct_absorption_at_589_nm_per_μm": 0, "efficiency_of_an_ideal_solar_cell_0.5_μm_thick_by_direct_absorption_percent": 0.0}, "structure": {"cell": {"a": 5.051, "b": 4.766, "c": 8.683, "beta": 91.02}, "sites": [["Ra", "2a", 0.2298, 0, 0.3371], ["Ga", "2a", 0.2839, 0.0758, 0.8539], ["H", "2a", 0.0844, 0.9733, 0.7195], ["H", "2a", 0.2032, 0.9596, 0.0142], ["H", "2a", 0.2656, 0.4971, 0.5107], ["H", "2a", 0.2765, 0.4086, 0.8409], ["H", "2a", 0.4264, 0.4838, 0.1928]], "relaxed_in": "r²SCAN", "starting_structure": "a guess, made by putting other elements into another crystal's structure, with its cell estimated from like compounds, by learned potentials and a fit to DFT's volumes"}, "ground_state": {"method": "r²SCAN", "program": "dft", "energy_above_hull_meV_per_atom": 0, "magnetic_order": "none"}, "notes_on_the_results": {"notes": ["Every transition is moved up by 0.61 eV, which makes the least direct gap 4.75 eV, as in HSE06. The band gap in HSE06 is 4.40 eV, and without phonons nothing is absorbed between the two.", "The transition across r²SCAN's least direct gap, at the zone-boundary point k = (0, 0, 0.5), is weak: its Kane energy 2|p|²/m is 0.19 eV, as a mean over polarisations. The first transition at that point whose mean Kane energy is 1 eV or more lies 1.05 eV higher.", "The polarisations' onsets lie close together: their spread, from where one reaches 1 per μm to where all do, is 0.02 eV.", "Up to 12 eV, the mean ε₂, smoothed by 0.1 eV, has a peak of 6.4 at 6.9 eV.", "The onsets share the error of HSE06's gap. In our tests on crystals other than halides to which it gave 4 to 6 eV, HSE06 missed 14 measured band gaps by 0.4 eV on average, nearly always too narrow, and 28 edges of absorption by as much, either way."]}, "run_times": {"this_property": ["HSE06 single point with band energies (14 atoms, 32 k-points, bands at 7 k-points): 10 s on 16 vCPUs (AMD EPYC).", "r²SCAN single point with independent-particle optics, 2 runs (14 atoms, 90 k-points): 48 s (1 k-point for the optics, 36 empty bands) and 11 min (55 empty bands, k·p interpolation between the k-points) on 4 vCPUs (Intel Xeon).", "Together these used 50 vCPU-minutes."]}}